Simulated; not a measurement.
{"property": "migration barrier of a dopant or an impurity", "host": "CdTe", "host_structure": "zinc-blende", "guest": "H", "defect": "interstitial H", "charge": -1, "unpaired_electrons": 0, "choice_of_charge": "A rough first look in r²SCAN tried the charges +1 and −1. This one was taken as the lowest of those over part of the gap. It needn't be the stable one at a given Fermi level.", "definition": "The highest point of the lowest path that was found on which the guest can travel without end in at least one direction, counted from the defect's lowest form (a form is a relaxed local minimum), at a fixed charge and spin. As for diffusion in equilibrium, the path needn't pass through that form, though a guest that starts there has to get out of it first. The guest may take a host atom's site while that atom stays beside it (within 3.3 Å for the lowest form, unless the path has a lower one, and about 4.7 Å on the way, or 0.3 Å more in the larger cell). It leaves out the energy to form the defect, and any trapping at others.", "method": "Plane-wave PAW DFT in our DFT code, on the host's r²SCAN lattice, with the supercell fixed and all atoms free. Forms were relaxed from many starts and joined by climbing-image elastic bands, in r²SCAN at 420 eV, in 64 sites with 2×2×2 k-points. The search then went on from its low forms and hops in 128 sites with one mean-value k-point. In all it took 35 relaxations and 34 bands in r²SCAN. r²SCAN's barrier is from single points on the deciding structures, at 520 eV with 2×2×2 k-points. HSE06's adds to each of those the change from r²SCAN to HSE06 in the 64-site cell, where both relaxed the forms and the bands. HSE06 had no search of its own. The barrier has no spin polarisation. Single points at 420 eV, with the searches' k-points, then tested the lowest form and the highest saddle against r²SCAN's triplet and, if that lay under 2.5 eV above, against a start with opposite spins. Warnings about magnetism can come from those. A charged cell has a uniform background, and no correction, which would nearly cancel in a barrier. There is no zero-point, thermal, spin–orbit or added dispersion term.", "known_errors": "Against measured barriers of interstitials, r²SCAN missed 13 in covalent semiconductors, mostly silicon, by 0.11 eV on average (at worst 0.75 too low); 5 of H, Li and He in TiO₂, SnO₂ and In₂O₃ by 0.42 eV on average (at worst 1.15 too low); and 10 loosely measured ones, most in nitrides, by 0.43 eV on average (at worst 1.15 too low). HSE06 did about as well. None was of a halogen or in HfO₂, ZrO₂ or Al₂O₃, and a measured barrier can include trapping or be along a harder direction. The search can miss a lower form or path. A second one, with other random starts and twice the effort, moved 3 of 97 barriers by over 0.1 eV. VASP, on the same structures, came within 0.02 eV of 18 r²SCAN barriers of closed-shell defects in hosts with a gap, on average, and 0.11 at worst.", "migration_barrier_eV": {"r2SCAN": 0.8, "HSE06": 0.78}, "r2SCAN_barrier_is_for_travel": "in all three dimensions", "directions": {"about": "These are r²SCAN's as relaxed, and those by extent count from form A. Directions and planes are in the conventional cell, and stand for their equivalents, which together may span more dimensions than one path does. All but the lowest had a lighter search, and so are upper bounds.", "r2SCAN_barriers_by_extent_of_travel_eV": {"in all three dimensions": 0.87}}, "path": {"about": "Structures and energies here are r²SCAN's as relaxed, before the final single points, and energies count from form A. A letter stands for all of a form's copies by symmetry, and a hop may be taken either way. Up to five of the lowest forms are listed, with those on the path. Other atoms than those named may lie well off their sites.", "forms": {"A": {"r2SCAN_energy_eV": 0.0, "is": "H between the sites. Nearest to the guest are 2 Cd at 1.94 to 1.96 Å."}}, "hops": [{"hop": 1, "between": ["A", "A"], "largest_moves": "H by 4.6 Å", "r2SCAN_energies_along_it_eV": [0.0, 0.0, 0.45, 0.87, 0.66, 0.24, 0.01], "is_the_highest": true}], "a_sequence_of_hops_that_repeats": [1], "at_the_highest_saddle": "Nearest to the guest are 1 Cd at 1.79 Å."}, "r2SCAN_as_relaxed_by_sites_in_the_supercell_eV": {"64": 0.81, "128": 0.87, "64, for the larger cell's form and saddle": 0.81}, "structures": {"about": "The cells are the host's r²SCAN ones. The atoms are those within 4.5 Å of the guest, in Å from it, as r²SCAN relaxed them. The saddle needn't lie beside the lowest form.", "space_group": "F-43m (216)", "conventional_cell_ang": [[6.557, 0.0, 0.0], [0.0, 6.557, 0.0], [0.0, 0.0, 6.557]], "supercell_ang": [[0.0, 13.115, 13.115], [13.115, 0.0, 13.115], [13.115, 13.115, 0.0]], "lowest_form": ["H 0.00 0.00 0.00", "Cd -1.17 -0.98 -1.19", "Cd 1.18 -1.04 1.17", "Cd -1.69 1.85 1.64", "Cd 1.66 1.84 -1.71", "Te -0.02 -3.33 -0.05", "Te -0.09 0.26 3.35", "Te 3.37 0.25 -0.10", "Te -3.41 0.26 0.03", "Te 0.05 0.25 -3.43", "Te -0.02 3.45 -0.04"], "highest_saddle": ["H 0.00 0.00 0.00", "Cd -1.79 0.00 0.00", "Te -0.98 2.00 -2.00", "Te -0.98 -2.00 2.00", "Te 2.26 -1.60 -1.60", "Te 2.26 1.61 1.61", "Cd 0.70 0.14 -3.25", "Cd 0.70 -3.25 0.14", "Cd 0.70 -0.14 3.25", "Cd 0.70 3.25 -0.14", "Cd 3.96 0.00 0.00", "Te -3.89 -1.52 -1.52", "Te -3.89 1.52 1.52"]}, "warnings_in_any_run_including_those_set_aside": {"cutoff_below_recommended": "The cutoff of 420 eV is below the recommended 500 eV.", "lost_moment": "An atom or the cell lost its initial magnetic moment.", "neb_end_point": "The last end point is roughly 0.009 eV above its minimum, with a residual force of 0.0474 eV/Å, so the barrier from this end point is underestimated."}, "run_times": ["a first look at one charge, with several r²SCAN relaxations side by side, in our DFT code (65 atoms): 2,376 s on 16 vCPUs (AMD EPYC).", "a stretch of the search, which is many r²SCAN relaxations and elastic bands, in our DFT code, 5 runs (65 to 129 atoms): 3,389 to 6,551 s each on 16 vCPUs (AMD EPYC).", "r²SCAN single point, in our DFT code, 2 runs (65 atoms): 114 to 126 s each on 16 vCPUs (AMD EPYC).", "r²SCAN single point, at the higher cutoff and on the finer mesh, in our DFT code, 2 runs (129 atoms): 346 to 376 s each on 16 vCPUs (AMD EPYC).", "relaxations in r²SCAN and then in HSE06, in our DFT code (65 atoms): 736 s on 16 vCPUs (AMD EPYC).", "elastic bands in r²SCAN and then in HSE06, with their ends' relaxations, in our DFT code (65 atoms): 1,591 s on 32 vCPUs (AMD EPYC).", "HSE06 single point, in our DFT code (65 atoms): 738 s on 16 vCPUs (AMD EPYC).", "r²SCAN single points that test a closed shell against spin-polarised states, in our DFT code (129 atoms): 1,232 s on 16 vCPUs (Intel Xeon).", "r²SCAN and HSE06 single points that test a closed shell against spin-polarised states, in our DFT code, 2 runs (65 atoms): 3,052 to 3,629 s each on 16 vCPUs (AMD EPYC)."]}